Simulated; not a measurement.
{"formula": "V2O3", "space_group": "C2/c", "property": "core-level binding energy in X-ray photoemission", "of": {"line": "V 2p3/2"}, "method": {"name": "HSE06 without the valence electrons' spin–orbit coupling, with a core electron taken out of one atom in a supercell of 80 atoms, and the valence electrons relaxed (ΔSCF)", "program": "dft", "known_error": "In our tests without moments, this calculation in HSE06 put 15 measured lines of elements past Ti too low by 0.4 to 2.8 eV, so only differences between one element's crystals should be set against measurements."}, "notes": ["The spins were started in the crystal's antiferromagnetic order, but without its U. The calculated moment on V, if it is real, would split the line into a multiplet. The hole's spin is lined up with it in the cheaper way, and only that one energy is given. Whether the hole leaves its atom in the same spin state isn't checked.", "Counted from the valence band's top, an energy tells as much of that top as of the atom's charge, and a spectrum that is counted from the Fermi level would lie higher.", "The energies are the calculation's own, with no measured line to set their scale. In the supercell, the DFT code's search for a lower state of the electrons was off. Satellites, vibrations and surfaces are left out.", "The remaining notes are on the crystal's structure and ground state.", "In our tests on oxides, the gap in r²SCAN with a U missed measured ones by 0.5 eV on average, and was about as often too wide as too narrow.", "r²SCAN+U can choose the wrong magnetic order, or give one to a crystal that really has none."], "caution": "The crystal's structure or ground state is in some doubt; see the notes after the results.", "values": {"binding_energy_from_the_valence_band_top_eV": 511.16, "counted_from": "the valence band's top"}, "structure": {"cell": {"a": 8.631, "b": 5.074, "c": 5.545, "beta": 123.34}, "sites": [["V", "8f", 0.0955, 0.2469, 0.0482], ["O", "4e", 0, 0.0696, 0.25], ["O", "8f", 0.1527, 0.4, 0.7579]], "relaxed_in": "r²SCAN+U (U = 1 eV on V)", "starting_structure": "a measured one from the Crystallography Open Database"}, "ground_state": {"method": "r²SCAN+U", "program": "dft", "energy_above_hull_meV_per_atom": 0, "magnetic_order": "antiferromagnetic"}, "notes_on_the_results": {"notes": ["The hole leaves the supercell charged. The DFT code adds 0.26 eV for its periodic images, with the electrons' permittivity of 7.1 to 9.8 that it gives in PBEsol+U.", "The remaining notes are on the crystal's structure and ground state.", "Against the structure on which the magnetic orders were first compared, the lowest one's relaxation strains the crystal by up to 2.5% and shifts atoms by up to 0.07 Å."]}, "run_times": {"this_property": ["HSE06 single point (20 atoms, 32 k-points, spin-polarised): 3.8 min on 16 vCPUs (AMD EPYC).", "PBEsol+U DFPT permittivity and Born charges with their ground state (20 atoms, 160 k-points, 640-point k-mesh for the field's response in a reduced basis, spin-polarised): 3.9 min on 32 vCPUs (AMD EPYC).", "pydefect, image-charge correction: 1 s on 4 vCPUs (Intel Xeon).", "HSE06 ΔSCF core-level binding energy from a ground state and a core-hole run (80 atoms, 2×2×2 k-mesh, spin-polarised): 3.9 h on 32 vCPUs (Intel Xeon).", "r²SCAN+U single point (20 atoms, 32 k-points, spin-polarised): 7 s on 4 vCPUs (AMD EPYC).", "r²SCAN single point (20 atoms, 32 k-points, spin-polarised): 15 s on 4 vCPUs (AMD EPYC).", "r²SCAN ΔSCF core-level binding energy from a ground state and a core-hole run, with its final state rejected (80 atoms, 2×2×2 k-mesh, spin-polarised): 3.7 min on 16 vCPUs (AMD EPYC).", "Together these used 129 vCPU-hours."]}}